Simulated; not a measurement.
{"formula": "Ba2AgCuSe2F2", "space_group": "P-4m2", "property": "relaxed structure and formation energy", "method": {"name": "r²SCAN", "program": "dft", "known_error": "On compounds other than oxides and halides in our tests, it missed measured formation enthalpies by 0.06 eV per atom and volumes by 1.6% on average. Its competing phases and elements may have used one too. Put on one zero, their energies agreed within 0.13 meV per atom in nine of ten, but about one magnetic run in fifty ended in another state."}, "notes": ["A learned potential took the relaxation's first steps, and DFT finished it. No distortion of lower symmetry was looked for, except any that an order of spins or orbitals brings, so the crystal may be unstable against one.", "The hull is built from a list of measured and predicted phases of these elements, in the same method. Most of those were relaxed by a learned potential and then loosely by DFT, which in a few left the potential's cell as it was.", "In our tests the cohesive energies of 22 transition metals missed by 0.4 eV per atom on average, and a compound carries its elements' errors in proportion.", "A label such as F1 counts that element's sites, in the structure's order.", "Our list of phases has no other structure of this formula, so none was compared.", "r²SCAN puts Cu's and Ag's filled d levels too high, so such a compound's gap is typically 0.6 to 1.1 eV too narrow, and can close."], "structure": {"cell": {"a": 4.302, "c": 9.312}, "sites": [["Ag", "1a", 0, 0, 0], ["Ba", "2g", 0, 0.5, 0.3354], ["Cu", "1b", 0.5, 0.5, 0], ["Se", "2g", 0, 0.5, 0.8316], ["F", "1c", 0.5, 0.5, 0.5], ["F", "1d", 0, 0, 0.5]], "relaxed_in": "r²SCAN", "before_relaxation": {"source": "a calculated one from the Open Quantum Materials Database", "space_group": "P-4m2", "cell": {"a": 4.319, "c": 9.242}, "sites": [["Ag", "1a", 0, 0, 0], ["Ba", "2g", 0, 0.5, 0.3326], ["Cu", "1b", 0.5, 0.5, 0], ["Se", "2g", 0, 0.5, 0.8305], ["F", "1c", 0.5, 0.5, 0.5], ["F", "1d", 0, 0, 0.5]]}}, "values": {"formation_energy_eV_per_atom": -2.239, "energy_above_hull_meV_per_atom": 27, "cohesive_energy_eV_per_atom": 4.45, "band_gap_eV": 1.73, "gap_is_direct": true, "least_direct_gap_eV": 1.73, "density_g_per_cm3": 6.19, "volume_Å3_per_atom": 21.54, "magnetic_order": "none", "dimensions_of_bonding": 3, "is_polar": false, "nearest_neighbours_Å": {"Ba–F": 2.64, "Ag–Se": 2.66, "Cu–Se": 2.66}, "neighbours": {"Ag": "4 Se at 2.66 Å and 4 Cu at 3.04 Å [AgSe₄ tetrahedron]", "Ba": "4 F at 2.64 Å and 4 Se at 3.42 Å [BaF₄Se₄ square antiprism]", "Cu": "4 Se at 2.66 Å and 4 Ag at 3.04 Å [CuSe₄ tetrahedron]", "Se": "2 Ag at 2.66 Å, 2 Cu at 2.66 Å and 4 Ba at 3.42 Å", "F1": "4 Ba at 2.64 Å", "F2": "4 Ba at 2.64 Å"}, "shortest_distances_of_other_pairs_Å": {"Ag–Ba": 3.79, "Ba–Cu": 3.79}, "lowest_mixture_of_other_formulas": [{"formula": "BaAgSeF", "space_group": "P4/nmm", "share_of_atoms": 0.5, "formation_energy_eV_per_atom": -2.28, "structure_is_from": "the Materials Project"}, {"formula": "BaCuSeF", "space_group": "P4/nmm", "share_of_atoms": 0.5, "formation_energy_eV_per_atom": -2.252, "structure_is_from": "the Materials Project"}], "energy_above_that_mixture_meV_per_atom": 27}, "notes_on_the_results": {"notes": ["Through its 4 Se, Ag shares edges with 4 Ba and 4 Cu, and corners with 4 Ag (Ag–Se–Ag 108°) and 8 Ba. Through its 4 Se and 4 F, Ba shares faces with 4 Ba, edges with 2 Ag, 4 Ba and 2 Cu, and corners with 4 Ag, 4 Ba and 4 Cu. Through its 4 Se, Cu shares edges with 4 Ag and 4 Ba, and corners with 8 Ba and 4 Cu (Cu–Se–Cu 108°).", "The formation energy is relative to fcc Ag, bcc Ba, fcc Cu, trigonal Se and F₂ molecules.", "No moments survive from a start with parallel spins.", "The band gap is direct, at Γ."]}, "run_times": {"relaxation_and_ground_state": ["The learned potential PET-MAD, first guess at the structure, which DFT may not use (8 atoms): 19 s on 4 vCPUs (Intel Xeon).", "r²SCAN single point, 2 runs (8 atoms): 19 s (64 k-points, spin-polarised) and 21 s (216 k-points) on 4 vCPUs (AMD EPYC).", "r²SCAN relaxation (8 atoms, 64 k-points, 6 steps): 16 s on 4 vCPUs (AMD EPYC).", "r²SCAN single point with band energies, 2 runs (8 atoms, 64 k-points): 10 s (bands at 3 k-points) and 24 s (bands at 58 k-points) on 4 vCPUs (AMD EPYC).", "Together these used 7.3 vCPU-minutes."]}}